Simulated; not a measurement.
{"series": "Responses to fields and strains: ZrO2 with 2n Sc on cation sites and n anion vacancies, in a cell of 32 formula units, as a (001) film at 0% strain", "what_changes": "the number n", "about": "These values are gathered from the members' own records, and the series may have further members that aren't given here. A pair of members is compared in the methods that have both. The methods disagree on it if two put it in opposite orders, each by more than any stated margin, and it's otherwise too close to tell if one is within that margin. Signs are counted likewise. A percentage is null where the mean size is within the margin. Agreement between methods doesn't show that they're right.", "quantities": [{"quantity": "the polar phase's static permittivity normal to the film", "methods_and_checks": ["DFT, for one domain at 0 K, from structures that the learned potential PET-MAD proposed. Each functional has its own relaxations. Against measurements, the static permittivity of stress-free cells in r²SCAN+rVV10 had errors of −31 to +145% (8 values) in HfO2 and its alloys and −11 to +27% (6 values) in ZrO2 and its alloys."], "members": [{"member": "n = 0 (Zr32O64)", "r²SCAN+rVV10": 26.7, "r²SCAN": 27.6, "PBEsol": 27.4, "LDA": 25.5}, {"member": "n = 1 (Zr30Sc2O63)", "r²SCAN+rVV10": 27.3, "r²SCAN": 28.1, "PBEsol": 28.1, "LDA": 26.5}, {"member": "n = 2 (Zr28Sc4O62)", "note": "In LDA the polar cell lies 37% of the way from the pure phase to the tetragonal phase, so its piezoelectric constants can be far from an undistorted one's.", "r²SCAN+rVV10": 45.3, "r²SCAN": 39.7, "PBEsol": 44.4, "LDA": 64.1}], "agreement": {"margin": 0.4, "all methods": {"on_each_member's_sign": {"agree": 3, "disagree": 0}, "on_each_pair's_order": {"agree": 3, "disagree": 0}}, "r²SCAN against r²SCAN+rVV10": {"on_each_member's_sign": {"agree": 3, "disagree": 0}, "on_each_pair's_order": {"agree": 3, "disagree": 0}, "mean_difference": -1.3, "mean_absolute_difference_as_percent_of_the_mean_size": 7.4, "mean_absolute_difference_in_changes_between_members_as_percent_of_their_mean_size": 34.9}, "PBEsol against r²SCAN+rVV10": {"on_each_member's_sign": {"agree": 3, "disagree": 0}, "on_each_pair's_order": {"agree": 3, "disagree": 0}, "mean_difference": 0.2, "mean_absolute_difference_as_percent_of_the_mean_size": 2.4, "mean_absolute_difference_in_changes_between_members_as_percent_of_their_mean_size": 9.1}, "LDA against r²SCAN+rVV10": {"on_each_member's_sign": {"agree": 3, "disagree": 0}, "on_each_pair's_order": {"agree": 3, "disagree": 0}, "mean_difference": 5.6, "mean_absolute_difference_as_percent_of_the_mean_size": 20.9, "mean_absolute_difference_in_changes_between_members_as_percent_of_their_mean_size": 107.5}}}, {"quantity": "the polar phase's e33, in C/m²", "methods_and_checks": ["DFT, for one domain at 0 K, from structures that the learned potential PET-MAD proposed. Each functional has its own relaxations. Signs are for an axis along the polarisation, as counted from the fluorite structure. This quantity wasn't checked against measurements in HfO2 or ZrO2."], "members": [{"member": "n = 0 (Zr32O64)", "r²SCAN+rVV10": -1.66, "r²SCAN": -1.49, "PBEsol": -1.57, "LDA": -1.78}, {"member": "n = 1 (Zr30Sc2O63)", "r²SCAN+rVV10": -1.43, "r²SCAN": -1.26, "PBEsol": -1.36, "LDA": -1.57}, {"member": "n = 2 (Zr28Sc4O62)", "note": "In LDA the polar cell lies 37% of the way from the pure phase to the tetragonal phase, so its piezoelectric constants can be far from an undistorted one's.", "r²SCAN": -0.55, "PBEsol": -0.46, "LDA": 0.59}]}, {"quantity": "the polar phase's d33 with its plane clamped, in pm/V", "methods_and_checks": ["DFT, for one domain at 0 K, from structures that the learned potential PET-MAD proposed. Each functional has its own relaxations. Signs are for an axis along the polarisation, as counted from the fluorite structure. This quantity wasn't checked against measurements in HfO2 or ZrO2."], "members": [{"member": "n = 0 (Zr32O64)", "r²SCAN+rVV10": -4.42, "r²SCAN": -3.91, "PBEsol": -4.3, "LDA": -4.77}, {"member": "n = 1 (Zr30Sc2O63)", "r²SCAN+rVV10": -3.77, "r²SCAN": -3.31, "PBEsol": -3.71, "LDA": -4.14}, {"member": "n = 2 (Zr28Sc4O62)", "note": "In LDA the polar cell lies 37% of the way from the pure phase to the tetragonal phase, so its piezoelectric constants can be far from an undistorted one's.", "r²SCAN": -1.3, "PBEsol": -0.99, "LDA": 1.67}]}, {"quantity": "the tetragonal phase's static permittivity normal to the film, with its fourfold axis in the film's plane", "methods_and_checks": ["DFT, for one domain at 0 K, from structures that the learned potential PET-MAD proposed. Each functional has its own relaxations. Against measurements, the static permittivity of stress-free cells in r²SCAN+rVV10 had errors of −31 to +145% (8 values) in HfO2 and its alloys and −11 to +27% (6 values) in ZrO2 and its alloys."], "members": [{"member": "n = 0 (Zr32O64)", "r²SCAN+rVV10": 69.7, "r²SCAN": 81.7, "PBEsol": 76.4, "LDA": 58.3}, {"member": "n = 1 (Zr30Sc2O63)", "r²SCAN+rVV10": 63.0, "r²SCAN": 74.9, "PBEsol": 70.8, "LDA": 53.4}, {"member": "n = 2 (Zr28Sc4O62)", "r²SCAN+rVV10": 46.9, "r²SCAN": 47.8, "PBEsol": 50.1, "LDA": 43.8}], "agreement": {"margin": 0.6, "all methods": {"on_each_member's_sign": {"agree": 3, "disagree": 0}, "on_each_pair's_order": {"agree": 3, "disagree": 0}}, "r²SCAN against r²SCAN+rVV10": {"on_each_member's_sign": {"agree": 3, "disagree": 0}, "on_each_pair's_order": {"agree": 3, "disagree": 0}, "mean_difference": 8.27, "mean_absolute_difference_as_percent_of_the_mean_size": 13.8, "mean_absolute_difference_in_changes_between_members_as_percent_of_their_mean_size": 48.7}, "PBEsol against r²SCAN+rVV10": {"on_each_member's_sign": {"agree": 3, "disagree": 0}, "on_each_pair's_order": {"agree": 3, "disagree": 0}, "mean_difference": 5.9, "mean_absolute_difference_as_percent_of_the_mean_size": 9.9, "mean_absolute_difference_in_changes_between_members_as_percent_of_their_mean_size": 20.2}, "LDA against r²SCAN+rVV10": {"on_each_member's_sign": {"agree": 3, "disagree": 0}, "on_each_pair's_order": {"agree": 3, "disagree": 0}, "mean_difference": -8.03, "mean_absolute_difference_as_percent_of_the_mean_size": 13.4, "mean_absolute_difference_in_changes_between_members_as_percent_of_their_mean_size": 36.4}}}, {"quantity": "the monoclinic phase's static permittivity normal to the film, with its long axis (when stress-free) along the film's normal and its twofold axis in the film's plane", "methods_and_checks": ["DFT, for one domain at 0 K, from structures that the learned potential PET-MAD proposed. Each functional has its own relaxations. Against measurements, the static permittivity of stress-free cells in r²SCAN+rVV10 had errors of −31 to +145% (8 values) in HfO2 and its alloys and −11 to +27% (6 values) in ZrO2 and its alloys."], "members": [{"member": "n = 0 (Zr32O64)", "r²SCAN+rVV10": 16.4, "r²SCAN": 16.8, "PBEsol": 17.0, "LDA": 16.0}, {"member": "n = 1 (Zr30Sc2O63)", "r²SCAN+rVV10": 16.4, "r²SCAN": 16.8, "PBEsol": 17.1, "LDA": 16.1}, {"member": "n = 2 (Zr28Sc4O62)", "r²SCAN+rVV10": 16.4, "r²SCAN": 16.9, "PBEsol": 17.2, "LDA": 16.1}], "agreement": {"margin": 0.2, "all methods": {"on_each_member's_sign": {"agree": 3, "disagree": 0}, "on_each_pair's_order": {"agree": 0, "disagree": 0, "too_close_to_tell": 3}}, "r²SCAN against r²SCAN+rVV10": {"on_each_member's_sign": {"agree": 3, "disagree": 0}, "on_each_pair's_order": {"agree": 0, "disagree": 0, "too_close_to_tell": 3}, "mean_difference": 0.433, "mean_absolute_difference_as_percent_of_the_mean_size": 2.6, "mean_absolute_difference_in_changes_between_members_as_percent_of_their_mean_size": null}, "PBEsol against r²SCAN+rVV10": {"on_each_member's_sign": {"agree": 3, "disagree": 0}, "on_each_pair's_order": {"agree": 0, "disagree": 0, "too_close_to_tell": 3}, "mean_difference": 0.7, "mean_absolute_difference_as_percent_of_the_mean_size": 4.3, "mean_absolute_difference_in_changes_between_members_as_percent_of_their_mean_size": null}, "LDA against r²SCAN+rVV10": {"on_each_member's_sign": {"agree": 3, "disagree": 0}, "on_each_pair's_order": {"agree": 0, "disagree": 0, "too_close_to_tell": 3}, "mean_difference": -0.333, "mean_absolute_difference_as_percent_of_the_mean_size": 2.0, "mean_absolute_difference_in_changes_between_members_as_percent_of_their_mean_size": null}}}]}